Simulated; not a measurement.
{"formula": "C8H8FNO2", "space_group": "P2_1/c", "property": "spin–orbit splittings at the band edges", "method": {"name": "r²SCAN with spin–orbit coupling", "program": "dft", "known_error": "In our tests on 11 semiconductors with no atom heavier than tellurium, r²SCAN's split-off energies were typically 5% under the measured ones (in Carrier and Wei, arXiv:cond-mat/0403409), while its gaps are usually too narrow, and its spin splittings have had only one test against measurement (Sakano et al., arXiv:1205.3005)."}, "notes": ["The bands, and so the gap, were made self-consistent with spin–orbit coupling, with no atom moved.", "The crystal has an inversion, which with time reversal keeps every level twofold, so no band's spins are split.", "Coordinates of k are in the reciprocal axes of the conventional cell.", "The remaining notes are on the crystal's structure and ground state.", "In a crystal of molecules, the gap in r²SCAN+rVV10 was typically 35 to 45% narrower than by G₀W₀ in our tests."], "values": {"r²SCAN_gap_without_the_coupling_eV": 4.13, "r²SCAN_gap_with_the_coupling_eV": 4.13, "valence_top_at": "zone-boundary point k = (0, 0.5, 0)", "conduction_bottom_at": "zone-boundary point k = (0.5, 0, 0)", "valence_spin_splitting_meV": 0, "valence_spin_splitting_coefficient_α_eV_Å": 0, "conduction_spin_splitting_meV": 0, "conduction_spin_splitting_coefficient_α_eV_Å": 0}, "structure": {"cell": {"a": 15.44, "b": 4.785, "c": 9.867, "beta": 95.65}, "sites": [["C", "4e", 0.0809, 0.0809, 0.2026], ["C", "4e", 0.1149, 0.6283, 0.6255], ["C", "4e", 0.1356, 0.2327, 0.2956], ["C", "4e", 0.2036, 0.6774, 0.6433], ["C", "4e", 0.2245, 0.1802, 0.3107], ["C", "4e", 0.2603, 0.5283, 0.7348], ["C", "4e", 0.3564, 0.5858, 0.742], ["C", "4e", 0.3965, 0.1071, 0.14], ["H", "4e", 0.0117, 0.1246, 0.1908], ["H", "4e", 0.0743, 0.7444, 0.0539], ["H", "4e", 0.1098, 0.106, 0.8572], ["H", "4e", 0.2661, 0.1981, 0.8835], ["H", "4e", 0.3682, 0.6984, 0.2134], ["H", "4e", 0.3825, 0.6957, 0.9459], ["H", "4e", 0.3946, 0.1558, 0.4196], ["H", "4e", 0.4677, 0.578, 0.8714], ["O", "4e", 0.3824, 0.0399, 0.0164], ["O", "4e", 0.4366, 0.1818, 0.6868], ["N", "4e", 0.4016, 0.5441, 0.8799], ["F", "4e", 0.2364, 0.6182, 0.0694]], "relaxed_in": "r²SCAN+rVV10", "starting_structure": "a measured one from the Crystallography Open Database"}, "ground_state": {"method": "r²SCAN+rVV10", "program": "dft", "energy_above_hull_meV_per_atom": 217, "magnetic_order": "none"}, "notes_on_the_results": {"notes": ["Without the coupling, neither edge is a threefold level that lies clear of the other bands, so no split-off energy is given."]}, "run_times": {"this_property": ["r²SCAN single point, 2 runs (80 atoms): 11 s (16 k-points) and 24 s (60 k-points) on 16 vCPUs (Intel Xeon).", "r²SCAN single point with band energies, 2 runs (80 atoms, 16 k-points): 28 s (bands at 10 k-points) and 46 s (bands at 42 k-points) on 16 vCPUs (Intel Xeon).", "r²SCAN+SOC single point with band energies (80 atoms, 16 k-points, with a search for the band edges over many further k-points): 30 s on 16 vCPUs (Intel Xeon).", "Together these used 37 vCPU-minutes."]}}